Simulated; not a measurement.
{"formula": "UNb3O10", "space_group": "Fddd", "property": "magnetic ordering temperature, exchange couplings and magnons", "method": {"name": "r²SCAN+U (U = 1 eV on uranium) fit to collinear orders' energies, with a classical Monte Carlo", "program": "The DFT code and UppASD 6.0.2", "known_error": "Our tests had too few crystals with such spins to give its error."}, "notes": ["These values belong to the calculated collinear order, which may well not be the real one, and another order would have others.", "The couplings are from the energies of collinear orders, with the relaxed crystal held. 13 runs were made, in cells of up to 56 atoms. The k-meshes have 18 to 27 points.", "The Curie–Weiss temperature is much rougher than an ordering temperature, and can have the wrong sign where couplings compete.", "With the same couplings, quantum spins S would have mean-field and Curie–Weiss temperatures (S + 1)/S times as large as these classical ones.", "With a U the couplings and magnons may still be too strong. Classical spins order too low, which can hide that in the temperature.", "The remaining notes are on the crystal's structure and ground state.", "The ground state's moments on uranium are the spins alone, without the orbital moments that spin–orbit coupling brings. The real moments on uranium, and their order, may be quite different, or they may vanish.", "In our tests on UO₂, CeO₂ and CeF₃, the gap in r²SCAN+U was about 1 to 3 eV too narrow (against the measured gaps in Chen and Kaltsoyannis, J. Phys. Chem. C 126, 11426, 2022; Lukens et al., Chemical Science, 2023; and Itoh et al., Journal of Luminescence, 2009).", "With spin–orbit coupling a gap in r²SCAN+U is usually too narrow, so it needn't be nearer the real one than the gap without.", "r²SCAN+U can choose the wrong magnetic order, or give one to a crystal that really has none."], "caution": "Some of these results are doubtful; see the notes after them.", "structure": {"origin_choice": 2, "cell": {"a": 7.449, "b": 12.857, "c": 15.871}, "sites": [["U", "8a", 0.125, 0.125, 0.125], ["Nb", "8b", 0.125, 0.125, 0.625], ["Nb", "16g", 0.125, 0.125, 0.3849], ["O", "16f", 0.125, 0.3271, 0.125], ["O", "16g", 0.125, 0.125, 0.0071], ["O", "16g", 0.125, 0.125, 0.5004], ["O", "32h", 0.0712, 0.2735, 0.8779]], "relaxed_in": "r²SCAN+U (U = 1 eV on uranium)", "starting_structure": "a measured one from the Crystallography Open Database"}, "values": {"curie_temperature_K": null}, "ground_state": {"method": "r²SCAN+U", "program": "dft", "energy_above_hull_meV_per_atom": 0, "magnetic_order": "ferromagnetic", "kind_of_order_is_decided_in_this_method": false}, "notes_on_the_results": {"notes": ["Because of the f moments of U, none of the figures below is given as a value.", "They are fitted to E = −Σ J e·e over pairs of unit vectors, so a positive J favours parallel spins. There are 5 couplings, out to 8.8 Å, which take in those of longer bonds. The fit misses the energies by 0.00 meV per spin, where those energies span 0.04 meV per spin. The spins are U 1.0 μB, by the orders' net moments. Spin–orbit coupling is left out, and the functional describes the f moments of U badly, so what follows may be far from the truth.", "The chief couplings in meV, each with the first atom's number of such neighbours: U–U 0.00 (4 at 5.44 Å), 0.00 (4 at 7.43 Å), −0.02 (2 at 7.45 Å), 0.00 (4 at 7.57 Å), 0.00 (4 at 8.77 Å).", "All of one atom's couplings add up to: U −0.06 meV.", "Cooled in UppASD, the model ends in a spiral with a period of about 8.6 Å, 0.05 meV per spin below this order. In that state the U–U pairs at 7.43 Å that are parallel in this order have a mean cosine of −0.14, and the U–U pairs at 7.45 Å that are parallel in this order have a mean cosine of −0.96.", "In a classical Monte Carlo (UppASD) the cooled state orders at 0.05 K, against 0.14 K in mean field. That state isn't the collinear order that was calculated. The Curie–Weiss temperature is −0.21 K.", "The remaining notes are on the crystal's structure and ground state.", "The magnetic order is undecided, since the lowest states are too close to rank with confidence."]}, "run_times": {"this_property": ["r²SCAN+U single point, 2 runs (28 atoms, 3×3×3 k-mesh, spin-polarised): 49 to 63 s each on 4 vCPUs (AMD EPYC).", "r²SCAN+U single point, 11 runs (56 atoms, spin-polarised): from 45 s to 85 s (both of those: 18 k-points) on 16 vCPUs (AMD EPYC), summing to 12 min.", "UppASD, classical Heisenberg Monte Carlo temperature scan with the model's ground state (2 spins and 18 couplings per cell, supercells of some thousands of spins): 28 s on 16 vCPUs (AMD EPYC).", "Together these used 3.4 vCPU-hours."]}}